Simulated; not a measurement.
{"formula": "La2(SO4)3", "space_group": "C2/c", "property": "band gap", "method": {"name": "HSE06, without phonons or spin–orbit coupling, but for the values that name the coupling", "program": "dft"}, "notes": ["HSE06's band edges were sought on its k-mesh, at points where the ground state's bands lie at or near their edges, and where its own levels pointed to a narrower gap. So a place that symmetry doesn't fix is usually taken from those bands, and is only rough.", "Coordinates of k are in the reciprocal axes of the conventional cell."], "caution": "The crystal's structure or ground state is in some doubt; see the notes after the results.", "values": {"band_gap_eV": 7.41, "gap_type": "indirect", "valence_top_at": "near k = (0.04, 0.48, −0.04)", "conduction_bottom_at": "zone-boundary point k = (1, 0, −0.5)", "least_direct_gap_eV": 7.45, "least_direct_gap_at": "Γ", "band_gap_with_spin_orbit_eV": 7.39}, "structure": {"cell": {"a": 21.869, "b": 6.804, "c": 7.08, "beta": 107.32}, "sites": [["La", "8f", 0.1316, 0.1497, 0.1309], ["S", "4e", 0, 0.1637, 0.25], ["S", "8f", 0.1837, 0.3131, 0.6792], ["O", "8f", 0.0218, 0.2818, 0.1092], ["O", "8f", 0.0554, 0.0353, 0.3526], ["O", "8f", 0.1482, 0.4978, 0.6266], ["O", "8f", 0.1532, 0.1897, 0.8024], ["O", "8f", 0.1776, 0.193, 0.4997], ["O", "8f", 0.2494, 0.1505, 0.2117]], "relaxed_in": "r²SCAN", "starting_structure": "a guess, made by putting other elements into another crystal's structure, and relaxing or resizing it with learned potentials"}, "ground_state": {"method": "r²SCAN", "program": "dft", "energy_above_hull_meV_per_atom": 0, "band_gap_eV": 5.14, "magnetic_order": "none"}, "notes_on_the_results": {"notes": ["The gap with spin–orbit coupling is HSE06's, less the 0.02 eV that the coupling takes from the gap in r²SCAN on this structure.", "The remaining notes are on the crystal's structure and ground state.", "Learned potentials relaxed some other structures of this formula and put them higher, and DFT didn't calculate them, so one may still be lower."], "on_the_method": {"known_error": "In our tests on 19 crystals other than halides to which it gave over 6 eV, HSE06 missed the measured gap, mostly an edge of absorption, by 0.65 eV on average, and was usually too narrow."}}, "run_times": {"this_property": ["HSE06 single point with band energies, 2 runs (34 atoms, 15 k-points): 28 s (bands at 1 k-point) and 49 s (bands at 6 k-points) on 16 vCPUs (AMD EPYC).", "r²SCAN+SOC single point with band energies (34 atoms, 20 k-points, with a search for the band edges over many further k-points): 44 s on 16 vCPUs (AMD EPYC).", "Together these used 32 vCPU-minutes.", "Of these, the runs added for a study of the band edges with spin–orbit coupling (methods run: r²SCAN+SOC) used 12 vCPU-minutes.", "A calculation may also rest on runs that weren't added for it."]}}